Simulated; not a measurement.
{"formula": "Ca3Al2N4", "space_group": "C2/c", "property": "point defect", "of": {"defect": "Ca on Al's site"}, "method": {"name": "r²SCAN supercell at one k-point, searched from several starting structures in PBEsol, relaxed in VASP, given its energies by single points in our DFT code, corrected for its size, and set against HSE06's band edges", "program": "VASP 6.6.1 for the supercells' structures, with our DFT code for their energies, our DFT code for the band edges and the permittivity, and pydefect 0.10.1 for the correction", "known_error": "This sort of defect wasn't checked systematically, but donors' levels deeper than 0.1 eV were 0.4 eV from measured ones on average, and anion vacancies' 0.6 eV, and localised holes were up to 0.8 eV too deep; formation energies were 0.5 eV off for Schottky and Frenkel pairs, nearly all in halides, and a like calculation of neutral oxygen vacancies was 0.8 eV off. All those tests but the oxygen vacancies' had VASP's energies for the supercells, and not our DFT code's. The cells weren't relaxed again in our DFT code, which would usually change the energies only slightly. A capture's relaxation and emission peak are more sensitive to that."}, "notes": ["Charges from +1 to −1 were calculated, in a supercell of 72 atoms whose images lie 9.9 Å apart. There, at one mean-value k-point, away from Γ, VASP relaxed six defect structures with PBEsol, and then, with r²SCAN, the best at each charge that the defect held. A relaxation stops, often at its first step in the second functional, once it is predicted to gain under 4 meV more in the first or 8 meV in the second, and that gain is counted. One that runs out of steps may have up to 50 meV left. The size correction (after Kumagai and Oba) uses a static permittivity of 15 to 20 by axis.", "The remaining notes are on the crystal's structure and ground state.", "The gap in r²SCAN is typically 20 to 30% too narrow, by our tests."], "caution": "Some of these results are doubtful; see the notes after them.", "values": {"host_band_gap_eV": 3.75, "stable_charges": [0, -1], "further_charges_may_be_stable": true, "transition_levels": [{"charges": "0/-1", "above_valence_band_eV": 1.13, "below_conduction_band_eV": 2.62, "kind": "hole localised at the defect"}], "formation_energy_with_fermi_level_at_valence_band_top_eV": {"0": 2.59, "-1": 3.72}, "formation_energy_with_fermi_level_in_mid_gap_eV": 1.85, "growth_for_these_energies": {"favours_the_defect": "most", "chemical_potentials_from_elements_at_0_K_eV": {"Ca": -0.95, "Al": -2.52}, "in_equilibrium_with": ["N₂ gas at 1000 K and 1 bar", "solid Ca₃AlN₃ from the Materials Project"]}, "opposite_growth": {"chemical_potentials_from_elements_at_0_K_eV": {"Ca": -0.12, "Al": -0.92}, "in_equilibrium_with": ["solid Ca₃Al₃N₅ from the Materials Project", "solid Ca₂N from the Materials Project"], "adds_to_formation_energy_eV": 0.76}, "unpaired_electrons": {"0": 1, "-1": 0}, "capture_of_a_carrier": {"charge_before": 0, "captures": "electron", "zero_phonon_line_eV": 2.61, "relaxation_energy_eV": 0.79, "mean_phonon_energy_meV": 60, "huang_rhys_factor": 13.0, "classical_barrier_to_nonradiative_capture_eV": 1.06, "emission_peak_if_radiative_eV": 1.83, "emission_width_at_300_K_eV": 0.56}}, "structure": {"cell": {"a": 10.553, "b": 8.23, "c": 5.495, "beta": 92.14}, "sites": [["Ca", "4e", 0, 0.1014, 0.25], ["Ca", "8f", 0.1157, 0.362, 0.546], ["Al", "8f", 0.2047, 0.1187, 0.912], ["N", "8f", 0.1221, 0.319, 0.0194], ["N", "8f", 0.1632, 0.0734, 0.5817]], "relaxed_in": "r²SCAN", "starting_structure": "a measured one from the Crystallography Open Database"}, "ground_state": {"method": "r²SCAN", "program": "our DFT code", "energy_above_hull_meV_per_atom": 0, "magnetic_order": "none"}, "notes_on_the_results": {"notes": ["Aligned by the mean electrostatic potential, HSE06's valence-band top lies 0.57 eV below r²SCAN's, and its conduction-band bottom 0.23 eV above r²SCAN's, whose gap is 2.95 eV with the supercell's settings. Unless it is said below, a deep level stays put while those edges move, so its depth changes by that edge's shift.", "The formation energies and levels are from single points in our DFT code with r²SCAN, at the same k-point, on the structures that VASP relaxed: the perfect cell's and the defect's at charges of +1, 0 and −1, and also as the trapped hole distorts it. The elements' energies are our DFT code's too, as the chemical potentials are. The structures, the spins, the orbitals that decide which states count and the relaxation that follows a capture are VASP's. So are r²SCAN's own gap and band edges above.", "At the level (0/−1) the hole is localised on a pair of N that were 2.87 Å apart. Its energy is taken from the orbital that it empties, in the distorted cell with that orbital filled, since r²SCAN would spread it out, and moves with the valence-band top from r²SCAN to HSE06. It isn't known whether the defect can turn positive, since no starting structure put a second hole into the first one's distortion.", "At a charge of −1, it has 4 N at 2.19 to 2.27 Å and 1 Al at 2.64 Å, where Al had 4 N at 1.89 to 1.97 Å and 1 Al at 2.54 Å. At a charge of 0 the defect has the localised hole. It is shared by two N, which close from 2.87 to 2.64 Å and hold 45% and 29% of its orbital.", "At a charge of 0 the defect can capture an electron from the conduction-band bottom, which frees 2.61 eV. The atoms then move, by 1.8 amu^½ Å in mass-weighted distance, and give 0.79 eV to phonons, so the emission peaks at 1.83 eV. Of that relaxation, 0.27 eV is the correction for the cell's size, mostly for the ions' polarisation beyond it. The motion and its forces are only those within the cell. By the forces that set off that motion, the phonons' mean energy is 60 meV, and so the Huang–Rhys factor is 13. That makes the band 0.51 eV wide at half its height in the cold, and 0.56 eV at 300 K. The two states' parabolas cross 1.1 eV up, which is the classical barrier to capture without light. Any error in HSE06's gap passes into these energies. Stiff modes rule the phonons' mean energy, so the Huang–Rhys factor is a lower bound. In our tests in GaN, this method's emission peaks were 0.15 to 0.9 eV too low.", "With the Fermi level at the valence-band top, the formation energy is 3.61 eV at a charge of +1. By these runs that charge is never stable, and in a larger cell the defect may not keep it.", "N₂ is taken as no richer than at 1000 K and 1 bar, and all else is at 0 K. With the Fermi level less than 0.03 eV below the conduction-band bottom its energy is below zero, so it would form until it had pushed the Fermi level back.", "Only the nearest neighbours are listed, so longer bonds may be left out. HSE06 often makes so wide a gap too narrow, by a few tenths of an eV or, in the widest, by over 2 eV, so levels may lie further from one edge or both than is given, and one just inside the true gap may be missed. The edges' error also passes into the formation energies of charged states, and of those with a shallow or localised carrier.", "Another form of this crystal is 5 meV per atom lower, so this one may be unstable to a distortion that this supercell can't hold."]}, "run_times": {"this_property": ["Our DFT code, r²SCAN single point, 6 runs: from 7 s (18 atoms, 48 k-points) to 2.5 min (72 atoms, 1 k-point, spin-polarised) on 4 vCPUs, summing to 7.7 min.", "Our DFT code, HSE06 single point with band energies (18 atoms, 50 k-points, bands at 2 k-points): 86 s on 16 vCPUs (AMD EPYC).", "Our DFT code, r²SCAN single point with band energies, 2 runs (18 atoms, 90 k-points): 13 s (bands at 4 k-points) and 81 s (bands at 14 k-points) on 4 vCPUs.", "Our DFT code, r²SCAN DFPT Γ-point phonons, permittivity and Born charges with their ground state (18 atoms, 72 k-points, further k-points of its own for the field's response): 33 s on 16 vCPUs (AMD EPYC).", "pydefect, finite-size charge corrections, 12 runs: 2 to 3 s each on 4 vCPUs, summing to 27 s.", "Its runs, timed or not, include those on the perfect crystal, and any on an element, but not those behind its hull of competing phases."]}}